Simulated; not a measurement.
{"material": "P6₃/m Si₃N₄(11-20) on Im-3m Nb(110)", "what": "A dielectric film's permittivity, and the inverse capacitance of its ideal interface, calculated in r²SCAN+rVV10", "check_against_measurements": "The interface capacitance from this method failed its check against measurements, so it is only an ideal, abrupt interface's and shouldn't be taken for a real device's. On six measured capacitors it did worse than guessing, being about 60 m²/F too low for two of amorphous Al₂O₃, for which sapphire stood in, and from 7 too low to 9 too high for the others. The permittivities were far better than guessing, but also missed the bars that were set beforehand: the static one through a few crystals with soft modes, and the electronic one narrowly.", "cell": {"method": "Both lattices are from r²SCAN+rVV10 in VASP, and the electrode is strained to fit the film. This is the pair's smallest fit, whose faces needn't be those that would grow. The learned potential PET-MAD, with D3's dispersion, relaxed 32 placings and chose the endings and how the two lie. r²SCAN+rVV10 in our DFT code then relaxed the stack to 0.01 eV/Å, within any symmetry that it nearly had, and with the electrode's last 3 Å held where that potential left it. The DFT runs have no spin. It wasn't searched for unstable modes, and nothing tests whether the two would react.", "film": {"bulk_lattice_lengths_A": [7.597, 7.597, 2.903], "atoms": 84, "thickness_between_outer_atoms_A": 23.7, "plane_at_the_interface_before_relaxing": "1 N"}, "electrode": {"bulk_lattice_lengths_A": [3.294, 3.294, 3.294], "atoms": 25, "thickness_between_outer_atoms_A": 9.9, "plane_at_the_interface_before_relaxing": "5 Nb", "strain_in_the_plane": "+4.0% and −4.2%"}, "shortest_distance_across": "2.20 Å, from the electrode's Nb to the film's N"}, "with_frozen_ions": {"method": "r²SCAN+rVV10, with electrons and then holes drawn in by a charged sheet over the film. The ions are frozen.", "program": "our DFT code", "no_value": "The gate changed the filling of the film's own levels by more than our limit, which is 2% of the added carriers, with both electrons and holes. That says nothing of a real stack's leakage, since this functional's gaps are too narrow and the levels may belong to the film's cut faces."}, "bulk_crystal": {"method": "The dielectric response of the film's bulk crystal in r²SCAN+rVV10, along the film's normal, at 0 K and in a fixed cell", "program": "our DFT code", "known_error": "Against measurements, the electronic value was 5% too high on average (41 crystals). The static one was a median of 5% off (43), but up to 60% too high where a mode is soft, and over three times too high in rutile.", "pressure_at_this_lattice_GPa": 0.1, "static_permittivity": 7.77, "electronic_permittivity": 4.01}, "structure": {"about": "As relaxed above. The first 84 atoms are the film's.", "cell_in_the_plane_A": [[2.903, 0.0], [0.0, 13.159]], "symbols": "N Si N Si N Si N N Si N N Si N Si Si N Si N N Si N N Si N N Si N Si Si N Si N N Si N N Si N N Si N Si Si N Si N N Si N N Si N N Si N Si Si N Si N N Si N N Si N N Si N Si Si N Si N N Si N N Si N Si N Si N Nb Nb Nb Nb Nb Nb Nb Nb Nb Nb Nb Nb Nb Nb Nb Nb Nb Nb Nb Nb Nb Nb Nb Nb Nb", "positions_A": "2.08 1.84 39.92; 0.63 1.45 39.33; 0.63 12.71 38.98; 2.08 11.98 38.54; 0.63 8.52 38.54; 2.08 8.87 37.88; 2.08 10.71 37.49; 0.63 1.86 37.49; 0.63 3.26 36.63; 2.08 4.15 36.41; 2.08 8.37 36.10; 0.63 0.77 36.20; 2.08 -0.15 36.06; 2.08 11.23 35.89; 0.63 7.94 35.33; 0.63 6.18 35.10; 2.08 5.29 35.06; 0.63 10.90 35.02; 0.63 2.10 34.92; 2.08 2.50 33.95; 2.08 4.18 33.71; 0.63 8.52 33.68; 0.63 10.21 33.44; 2.08 10.72 32.64; 2.08 1.67 32.45; 0.63 7.49 32.32; 2.08 6.54 32.26; 2.08 4.83 32.10; 0.63 1.25 31.55; 0.63 12.70 31.32; 2.08 11.75 31.27; 0.63 4.34 31.30; 0.63 8.51 30.91; 2.08 9.00 30.11; 2.08 10.72 29.88; 0.63 1.93 29.97; 0.63 3.64 29.71; 2.08 4.14 28.91; 2.08 8.30 28.53; 0.63 0.90 28.56; 2.08 -0.05 28.53; 2.08 11.39 28.30; 0.63 7.85 27.70; 0.63 6.12 27.54; 2.08 5.17 27.51; 0.63 10.96 27.46; 0.63 1.92 27.17; 2.08 2.41 26.34; 2.08 4.12 26.14; 0.63 8.52 26.11; 0.63 10.23 25.87; 2.08 10.72 25.07; 2.08 1.70 24.76; 0.63 7.47 24.74; 2.08 6.52 24.72; 2.09 4.80 24.55; 0.63 1.25 23.91; 0.63 12.69 23.72; 2.08 11.75 23.66; 0.63 4.33 23.73; 0.63 8.51 23.36; 2.08 9.00 22.54; 2.07 10.71 22.28; 0.63 1.93 22.32; 0.64 3.64 22.15; 2.09 4.15 21.37; 2.09 8.24 20.99; 0.64 0.90 20.91; 2.09 -0.05 20.95; 2.06 11.41 20.69; 0.64 7.81 20.16; 0.65 6.09 19.93; 2.10 5.12 19.95; 0.60 11.00 19.82; 0.68 1.82 19.45; 2.14 2.26 18.52; 2.15 4.06 18.60; 0.62 8.55 18.61; 0.56 10.25 18.25; 2.00 10.65 17.32; 0.67 7.71 17.13; 2.15 6.59 17.06; 2.20 4.85 17.12; 0.76 4.51 16.19; 1.45 1.29 6.00; 2.32 13.13 8.23; 1.45 1.18 10.55; 2.20 13.21 13.37; 1.08 1.22 15.94; 0.29 11.81 6.00; 1.16 10.50 8.23; 0.29 11.82 10.78; 1.17 10.61 13.19; 0.28 11.83 15.75; 2.03 9.18 6.00; 2.90 7.87 8.23; 2.04 9.28 10.65; 2.84 7.91 12.86; 1.98 9.24 15.33; 0.87 6.55 6.00; 1.74 5.24 8.23; 0.83 6.62 10.53; 1.67 5.16 12.68; 0.80 6.36 14.92; 2.61 3.92 6.00; 0.58 2.60 8.23; 2.55 3.90 10.46; 0.59 2.41 12.63; 2.31 3.45 14.81"}, "run_times": ["structure search with the learned potential PET-MAD and D3 (109 atoms): 456 s on 16 vCPUs (AMD EPYC).", "r²SCAN+rVV10 relaxation of the stack in our DFT code (109 atoms): 445 s on 16 vCPUs (AMD EPYC).", "r²SCAN+rVV10 gating of the stack with frozen ions in our DFT code, 2 runs (109 atoms): 385 to 398 s each on 16 vCPUs (AMD EPYC).", "r²SCAN+rVV10 dielectric response of the bulk crystal in our DFT code (14 atoms): 41 s on 16 vCPUs (AMD EPYC)."]}